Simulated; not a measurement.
{"formula": "VBO3", "space_group": "P2_1/m", "property": "effective masses", "method": {"name": "r²SCAN+U without spin–orbit coupling or phonons, as the bare bands' conductivity masses, averaged over each edge's carriers at 300 K", "program": "The DFT code and BoltzTraP2 26.3.1"}, "notes": ["A carrier's mass is the harmonic mean over directions.", "The distance to the next band is the least at one k-point, among the states within 0.1 eV of the edge.", "A density-of-states mass is that of one band with both spins which would hold as many carriers.", "The moments are held in their order, which a real crystal may have lost at 300 K. Another order, even of nearly the same energy, can halve or double a heavy mass.", "These masses can depend strongly on the U, and with the same U two codes differed by a quarter in one of our tests. Real carriers in such a crystal may hop as small polarons, which are left out.", "Coordinates of k are in the reciprocal axes of the conventional cell.", "The remaining notes are on the crystal's structure and ground state.", "In our tests on oxides, the gap in r²SCAN with a U missed measured ones by 0.5 eV on average, and was about as often too wide as too narrow.", "r²SCAN+U can choose the wrong magnetic order, or give one to a crystal that really has none.", "With a U, an order of the d orbitals can distort a crystal far more than it really does."], "caution": "Some of these results are doubtful; see the notes after them.", "structure": {"cell": {"a": 3.131, "b": 7.257, "c": 4.397, "beta": 108.57}, "sites": [["V", "2a", 0, 0, 0], ["B", "2e", 0.2757, 0.25, 0.562], ["O", "2e", 0.1075, 0.25, 0.2352], ["O", "4f", 0.3612, 0.0885, 0.735]], "relaxed_in": "r²SCAN+U (U = 1 eV on V)", "starting_structure": "a calculated one from the Alexandria database"}, "values": {"electron_mass_mₑ": 6.7, "electron_masses_by_direction_mₑ": {"at 4° from c": 3.7, "along b": 8.3, "at 4° from the normal to the bc plane": 17}, "electron_density_of_states_mass_mₑ": 6.4, "effective_density_of_conduction_states_at_300_K_per_cm3": 4.1e+20, "conduction_bottom_at": "zone-boundary point k = (0.5, 0, −0.5)", "distance_to_the_next_conduction_band_of_its_spin_eV": 0.0, "distance_to_the_conduction_bottom_of_the_other_spin_eV": 1.23, "hole_mass_mₑ": 7.0, "hole_masses_by_direction_mₑ": {"at 7° from a": 4.5, "along b": 6.3, "at 7° from the normal to the ab plane": 20}, "hole_density_of_states_mass_mₑ": 12, "effective_density_of_valence_states_at_300_K_per_cm3": 1e+21, "valence_top_at": "near k = (0, 0.38, 0.5)", "distance_to_the_next_valence_band_of_its_spin_eV": 0.0, "distance_to_the_valence_top_of_the_other_spin_eV": 1.62}, "ground_state": {"method": "r²SCAN+U", "program": "dft", "energy_above_hull_meV_per_atom": 45, "magnetic_order": "ferromagnetic"}, "notes_on_the_results": {"notes": ["HSE06 puts the conduction bottom at zone-boundary point k = (0, 0, 0.5), so the electrons' masses may differ from these.", "HSE06 puts the valence top at zone-boundary point k = (0, 0.5, 0.5), so the holes' masses may differ from these.", "The gap of these bands, 1.49 eV, is well under HSE06's, 3.01, but HSE06 can overstate the gaps of such compounds, so either may be the nearer.", "The remaining notes are on the crystal's structure and ground state.", "The crystal's relaxation began in space group Cmcm with 10 atoms in the primitive cell, and didn't keep that symmetry.", "The crystal lies 45 meV per atom above another structure of this formula, a measured one (COD 7209472) in space group R-3c."], "on_the_method": {"known_error": "We have no test on magnets or on bands as narrow as its electrons' and holes', whose masses depend strongly on the functional and the U, and whose real carriers often hop as small polarons."}}, "run_times": {"this_property": ["r²SCAN+U single point with band energies, 6 runs (10 atoms, 512 k-points, spin-polarised): from 11 s (bands at 1 k-point) to 18 s (bands at 320 k-points) on 16 vCPUs (AMD EPYC), summing to 87 s.", "BoltzTraP2, band interpolation and Boltzmann transport (10 atoms, 6 bands, 566 irreducible k-points): 12 s on 4 vCPUs (Intel Xeon).", "Together these used 24 vCPU-minutes."]}}